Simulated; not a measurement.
{"subject": "SiGe with Sb on 6.25% of the Ge sites (1.5×10²¹ cm⁻³)", "series": ["Dopants on 6.25% of the Ge sites of SiGe (1.5×10²¹ cm⁻³)", "Sb on Ge in SiGe"], "host": {"name": "SiGe", "space_group": "F-43m", "conventional_vectors_ang": {"a": [5.547, 0.0, 0.0], "b": [0.0, 5.547, 0.0], "c": [0.0, 0.0, 5.547]}, "about": "Its lattice was relaxed beforehand in our DFT code, with r²SCAN. It's an ordered model of an alloy whose real crystals are usually disordered.", "conduction_edge_at": "0.83 of the way from Γ to X", "valence_edge_at": "Γ"}, "cell": {"about": "One neutral dopant in a periodic cell with the undoped lattice, so the dopants form an ordered array, all of them substitutional, with no pairs, clusters or compensating defects. It doesn't show whether so much can be dissolved, or how much of it would be active in a real sample. In particular, one neutral dopant can't form a negative DX centre by taking another's electron.", "formula": "Ge15Si16Sb", "nearest_dopants_apart_ang": 9.6, "vectors_ang": [[-5.547, 5.547, 5.547], [5.547, -5.547, 5.547], [5.547, 5.547, -5.547]]}, "structure": {"method": "r²SCAN in VASP 6.6.1 (our patched build), on a k-mesh of 3×3×3, through Γ, with our own optimiser. PBEsol first relaxed 6 starts with no symmetry in a cell of 64 atoms: the dopant on its site, with its neighbours moved out or in, with a bond broken in either of two ways, and shaken. r²SCAN then relaxed the lowest few there, each with the symmetry that it nearly had, and the best once more with no symmetry and a bond stretched. The lowest, and up to three others that might be lower at this concentration, were then relaxed in this cell. A form with less symmetry is taken only if it's lower by about 0.03 eV. In r²SCAN, a dopant whose valence differs from the replaced atom's began with a moment, and unless one is given lost it, or was lower without it. A hybrid's own relaxation, which wasn't run, might trap a carrier that this leaves free.", "site": "Ge site, beside 4 Si", "point_group": "-43m", "keeps_the_site's_symmetry": true, "dopant's_move_ang": 0.0, "bonds_ang": ["Si 2.568", "Si 2.568", "Si 2.568", "Si 2.568"], "the_replaced_atom's_bonds_ang": ["Si 2.402", "Si 2.402", "Si 2.402", "Si 2.402"], "atoms_near_the_dopant_ang": ["Sb 0.000 0.000 0.000", "Si 1.483 -1.483 -1.483", "Si -1.483 -1.483 1.483", "Si -1.483 1.483 -1.483", "Si 1.483 1.483 1.483", "Ge 0.014 -2.799 2.799", "Ge 0.014 2.799 -2.799", "Ge -2.799 0.014 2.799", "Ge 2.799 2.799 -0.014", "Ge 2.799 -0.014 2.799", "Ge -2.799 2.799 0.014", "Ge -0.014 2.799 2.799", "Ge -0.014 -2.799 -2.799", "Ge 2.799 0.014 -2.799", "Ge 2.799 -2.799 0.014", "Ge -2.799 -0.014 -2.799", "Ge -2.799 -2.799 -0.014"]}, "lattice_strain": {"method": "r²SCAN in VASP 6.6.1 (our patched build): the doped cell's stress, less the undoped cell's and corrected for the plane waves' cutoff and the forces left on its atoms, over the host's stiffness. This is the strain that would free the cell, to first order, averaged over the dopant's orientations. It includes the free carriers' own effect. The bands below are at the undoped lattice, and the gap's further change is the undoped host's under this strain, in r²SCAN.", "known_error": "Against measured lattices, for 17 dopants in Si, Ge, diamond, GaAs, GaSb and two oxides, the median error in the strain over the dopants' density was 0.25 Å³, or 9%, with every sign right, which passed our check. In those oxides, Nb's in SrTiO₃ was 1% too large, and Sn's in In₂O₃ 37% too small. It has no layered host. ", "mean_linear_strain_percent": 0.418, "linear_strain_over_the_dopants'_density_ang3": 2.85, "gap's_further_change_eV": 0.019}, "bands": {"method": "Each method is a self-consistent run in VASP 6.6.1 (our patched build) on the structure above, with a Gaussian smearing of 0.08 eV and no spin–orbit coupling. Our own script unfolds its orbitals by projecting them on the host's Bloch states. A doped cell's band edge is where most of the weight of the host's edge state has gone, so the dopant's own states may lie in the gap beyond it. Where the dopant splits degenerate states, an edge or valley is the mean of those that fold onto one k-point of the cell. Changes are from the same cell with no dopant, and an edge's own shift is against the mean potential at the cores of the host's atoms beyond the dopant's neighbours. A share on an atom is that of the weight within all the atoms' spheres. Carriers count as free where over half of their orbital (or 35%, if that gives a whole number of them) lies on the host's few states nearest the edge, or nearly all on its nearest dozen, and the edge itself holds some. Two filled orbitals that share one such state evenly count as one. The plane waves reach 330 eV, with the PAW files Ge_GW, Sb_GW and Si_GW. The undoped host's Fermi surface for that many carriers comes from fine k-meshes of its primitive cell, in the same method, at 0 K, and gives the rigid bands' values. The unfolded band's shift and slope at 4 pairs of k-points then give the values with the dopant, and those with the same carriers in a uniform background in its place. Those points lie away from the array's Bragg planes, on HSE06's surface for the nearest of 0.5, 1, 2 or 3 carriers in the cell. An ordered array also slows an orbital just by mixing in the host's states that it folds nearby, as a random alloy wouldn't. So the slope is divided by that which the same mixture of up to 14 of the nearest would have in the rigid bands. The Fermi level and the edges keep the array's repulsion between those states, except among nearly level ones, whose mean is taken. The optical mass is ne²/ε₀ωp², with ωp unscreened, so a measured plasma edge lies lower by about √ε∞. It has no enhancement by phonons. None of these functionals has the carriers' dynamical screening, which narrows a real doped crystal's gap, and only the hybrid has part of their exchange. The array folds host states near the conduction edge onto each other, and the dopant's self-consistent potential mixes them. The scattering potential is the root-mean-square matrix element between those that first become nearly level, about 0.07 eV from the edge and 1.13 Å⁻¹ apart, times the cell's volume. Where a second band is nearly level at the same wavevector, the mean includes the element with it too, which may be zero by symmetry. In the Born approximation the rate of scattering between them goes as its square. It isn't a mobility, and says nothing of scattering between other states. It's left out where the dopant mixes them strongly with further levels.", "known_error": "The masses missed our check against measured plasma energies: for 10 pairs of host and dopant, HSE06's median error was 32%, and the meta-GGAs' 19 to 34%. In HSE06, Mo in In₂O₃ got no mass, and counts as a miss. P in Ge was within 1%, Sn in In₂O₃ about 10% too light, C in GaAs 45% too heavy, and Nb in SrTiO₃ 65% too light. Two labs' masses for Al in ZnO themselves differ by a factor of 1.8. The rise of the absorption edge, or of the Fermi level over the valence edge, missed our check: for 10 donors in oxides and GaN, HSE06's was always above the measured one, by a median of 0.24 eV, or 82%, and the meta-GGAs' by 0.23 to 0.29 eV. It had the right order in 39 of the 41 pairs of one lab's samples that differ by over 0.05 eV. The gap's narrowing by carriers missed our check: for Si in β-Ga₂O₃ and Zn in GaAs, HSE06 gave only about 12% of that inferred from measurements, and the meta-GGAs about 5%. In our tests on F in ZnO and Al in Si, a cutoff of 620 eV with finer grids moved the meta-GGAs' change of gap, Fermi level and mass by at most 1%. For Al in 54 atoms of Si, a finer k-mesh moved HSE06's by 3%, 1% and under 1%. The array's shape matters. For 147 dopants in two shapes of cell, scaled to one concentration, r²SCAN's change of gap differed by a median of 0.012 eV (28% of it), and for one in ten by over 0.04 eV, or more than its own size. Between two shapes of cell, for 120 donors and acceptors in r²SCAN, the dopant's effect on the Fermi level differed by a median of 0.006 eV (2% of its depth), and for one in ten by over 0.04 eV (9%). Its effect on the mass differed by under 4% of the mass for nine in ten. ", "HSE06, a screened hybrid": {"k_mesh": "2×2×2, shifted off Γ", "spin": "It was run without spin.", "outcome": "Each dopant gives 1 free electron to the host's conduction band, or 1.5×10²¹ cm⁻³.", "undoped_gap_eV": 1.091, "gap_change_eV": -0.059, "conduction_edge": {"shift_eV": -0.14, "weight_kept_percent": 97, "on_the_dopant_percent": 7.9}, "valence_edge": {"shift_eV": -0.081, "weight_kept_percent": 99, "on_the_dopant_percent": 5.0}, "next_valleys": [{"band": "conduction", "at": "L", "from_the_edge_when_undoped_eV": 0.426, "change_eV": 0.046}], "free_electrons": {"with_the_dopant": {"fermi_level_above_the_conduction_edge_eV": 0.374, "fermi_level_above_the_valence_edge_eV": 1.405, "optical_mass_in_electron_masses": 0.373, "unscreened_plasma_energy_eV": 2.33}, "undoped_in_a_uniform_background": {"gap_change_eV": -0.057, "fermi_level_above_the_conduction_edge_eV": 0.376, "optical_mass_in_electron_masses": 0.372, "unscreened_plasma_energy_eV": 2.33}, "undoped_with_rigid_bands": {"fermi_level_above_the_conduction_edge_eV": 0.37, "optical_mass_in_electron_masses": 0.378, "unscreened_plasma_energy_eV": 2.31, "states_at_the_fermi_level_per_eV_cm3": 6.8e+21}}, "band_at_the_fermi_surface": {"slope_over_the_undoped_band's": 1.02, "at_each_pair_of_k_points": [1.03, 1.01, 1.01, 1.01], "with_only_the_seven_nearest_put_down_to_the_array": 1.01, "with_the_array's_own_slowing": 1.0, "weight_kept_percent": 96, "on_the_dopant_percent": 8.1, "mostly_in_its_shell": "p", "on_the_replaced_atom_when_undoped_percent": 3.3}, "scattering_potential_for_electrons_eV_ang3": 59.0}, "r²SCAN, a meta-GGA": {"k_mesh": "6×6×6, shifted off Γ", "spin": "It was run without spin.", "outcome": "Each dopant gives 1 free electron to the host's conduction band, or 1.5×10²¹ cm⁻³.", "undoped_gap_eV": 0.774, "gap_change_eV": -0.021, "conduction_edge": {"shift_eV": -0.104, "weight_kept_percent": 98, "on_the_dopant_percent": 7.8}, "valence_edge": {"shift_eV": -0.083, "weight_kept_percent": 99, "on_the_dopant_percent": 4.9}, "next_valleys": [{"band": "conduction", "at": "L", "from_the_edge_when_undoped_eV": 0.421, "change_eV": 0.019}], "free_electrons": {"with_the_dopant": {"fermi_level_above_the_conduction_edge_eV": 0.358, "fermi_level_above_the_valence_edge_eV": 1.11, "optical_mass_in_electron_masses": 0.391, "unscreened_plasma_energy_eV": 2.27}, "undoped_in_a_uniform_background": {"gap_change_eV": -0.017, "fermi_level_above_the_conduction_edge_eV": 0.361, "optical_mass_in_electron_masses": 0.39, "unscreened_plasma_energy_eV": 2.28}, "undoped_with_rigid_bands": {"fermi_level_above_the_conduction_edge_eV": 0.359, "optical_mass_in_electron_masses": 0.391, "unscreened_plasma_energy_eV": 2.27, "states_at_the_fermi_level_per_eV_cm3": 6.9e+21}, "rigid_bands'_change_with_spin_orbit_coupling": {"fermi_level's_depth_eV": 0.0, "optical_mass_percent": 0}}, "band_at_the_fermi_surface": {"slope_over_the_undoped_band's": 1.0, "at_each_pair_of_k_points": [1.01, 1.0, 1.0, 1.0], "with_only_the_seven_nearest_put_down_to_the_array": 1.0, "with_the_array's_own_slowing": 0.98, "weight_kept_percent": 96, "on_the_dopant_percent": 8.0, "mostly_in_its_shell": "p", "on_the_replaced_atom_when_undoped_percent": 3.2}, "scattering_potential_for_electrons_eV_ang3": 54.0}, "TASK, a meta-GGA made for band gaps": {"k_mesh": "6×6×6, shifted off Γ", "spin": "It was run without spin.", "outcome": "Each dopant gives 1 free electron to the host's conduction band, or 1.5×10²¹ cm⁻³.", "undoped_gap_eV": 1.105, "gap_change_eV": -0.057, "conduction_edge": {"shift_eV": -0.145, "weight_kept_percent": 96, "on_the_dopant_percent": 8.0}, "valence_edge": {"shift_eV": -0.088, "weight_kept_percent": 99, "on_the_dopant_percent": 4.9}, "next_valleys": [{"band": "conduction", "at": "L", "from_the_edge_when_undoped_eV": 0.541, "change_eV": 0.04}], "free_electrons": {"with_the_dopant": {"fermi_level_above_the_conduction_edge_eV": 0.374, "fermi_level_above_the_valence_edge_eV": 1.423, "optical_mass_in_electron_masses": 0.378, "unscreened_plasma_energy_eV": 2.31}, "undoped_in_a_uniform_background": {"gap_change_eV": -0.048, "fermi_level_above_the_conduction_edge_eV": 0.376, "optical_mass_in_electron_masses": 0.378, "unscreened_plasma_energy_eV": 2.31}, "undoped_with_rigid_bands": {"fermi_level_above_the_conduction_edge_eV": 0.369, "optical_mass_in_electron_masses": 0.381, "unscreened_plasma_energy_eV": 2.3, "states_at_the_fermi_level_per_eV_cm3": 6.4e+21}}, "band_at_the_fermi_surface": {"slope_over_the_undoped_band's": 1.01, "at_each_pair_of_k_points": [1.02, 1.01, 1.01, 1.01], "with_only_the_seven_nearest_put_down_to_the_array": 1.01, "with_the_array's_own_slowing": 0.99, "weight_kept_percent": 95, "on_the_dopant_percent": 8.1, "mostly_in_its_shell": "s", "on_the_replaced_atom_when_undoped_percent": 3.2}, "scattering_potential_for_electrons_eV_ang3": 66.0}, "LAK, a meta-GGA made for gaps and bonding": {"k_mesh": "6×6×6, shifted off Γ", "spin": "It was run without spin.", "outcome": "Each dopant gives 1 free electron to the host's conduction band, or 1.5×10²¹ cm⁻³.", "undoped_gap_eV": 1.112, "gap_change_eV": -0.022, "conduction_edge": {"shift_eV": -0.108, "weight_kept_percent": 97, "on_the_dopant_percent": 8.2}, "valence_edge": {"shift_eV": -0.086, "weight_kept_percent": 100, "on_the_dopant_percent": 4.8}, "next_valleys": [{"band": "conduction", "at": "L", "from_the_edge_when_undoped_eV": 0.45, "change_eV": 0.014}], "free_electrons": {"with_the_dopant": {"fermi_level_above_the_conduction_edge_eV": 0.345, "fermi_level_above_the_valence_edge_eV": 1.435, "optical_mass_in_electron_masses": 0.404, "unscreened_plasma_energy_eV": 2.23}, "undoped_in_a_uniform_background": {"gap_change_eV": -0.008, "fermi_level_above_the_conduction_edge_eV": 0.348, "optical_mass_in_electron_masses": 0.404, "unscreened_plasma_energy_eV": 2.24}, "undoped_with_rigid_bands": {"fermi_level_above_the_conduction_edge_eV": 0.348, "optical_mass_in_electron_masses": 0.404, "unscreened_plasma_energy_eV": 2.24, "states_at_the_fermi_level_per_eV_cm3": 7e+21}}, "band_at_the_fermi_surface": {"slope_over_the_undoped_band's": 1.0, "at_each_pair_of_k_points": [1.0, 1.0, 1.0, 1.0], "with_only_the_seven_nearest_put_down_to_the_array": 1.0, "with_the_array's_own_slowing": 0.98, "weight_kept_percent": 96, "on_the_dopant_percent": 8.5, "mostly_in_its_shell": "p", "on_the_replaced_atom_when_undoped_percent": 3.3}, "scattering_potential_for_electrons_eV_ang3": 55.0}, "agreement": "The methods agree on the number of free carriers. At the undoped lattice the gap narrows in HSE06, r²SCAN, TASK and LAK. Against the rigid bands', the optical mass changes by no more than 8% in HSE06, r²SCAN, TASK and LAK."}, "run_times": ["PBEsol relaxation of a doped cell in VASP, 6 runs (64 atoms): 214 to 375 s each on 8 vCPUs (AMD EPYC).", "r²SCAN relaxation of a doped cell in VASP (64 atoms): 378 s on 16 vCPUs (AMD EPYC).", "r²SCAN relaxation of a doped cell in VASP (64 atoms): 1,488 s on 32 vCPUs (AMD EPYC).", "r²SCAN relaxation of a doped cell in VASP (32 atoms): 319 s on 8 vCPUs (AMD EPYC).", "r²SCAN bands of the doped cell in VASP (32 atoms): 303 s on 8 vCPUs (Intel Xeon).", "r²SCAN stress of the doped cell in VASP (32 atoms): 245 s on 8 vCPUs (Intel Xeon).", "r²SCAN stress of the undoped cell in VASP (32 atoms): 295 s on 8 vCPUs (AMD EPYC).", "r²SCAN bands of the undoped cell in VASP (32 atoms): 483 s on 8 vCPUs (AMD EPYC).", "r²SCAN bands of the undoped cell with carriers in a uniform background in VASP (32 atoms): 500 s on 8 vCPUs (AMD EPYC).", "TASK bands of the doped cell in VASP (32 atoms): 529 s on 8 vCPUs (AMD EPYC).", "TASK bands of the undoped cell in VASP (32 atoms): 493 s on 8 vCPUs (AMD EPYC).", "TASK bands of the undoped cell with carriers in a uniform background in VASP (32 atoms): 432 s on 8 vCPUs (AMD EPYC).", "LAK bands of the doped cell in VASP (32 atoms): 540 s on 8 vCPUs (AMD EPYC).", "LAK bands of the undoped cell in VASP (32 atoms): 402 s on 8 vCPUs (AMD EPYC).", "LAK bands of the undoped cell with carriers in a uniform background in VASP (32 atoms): 445 s on 8 vCPUs (AMD EPYC).", "HSE06 bands of the doped cell in VASP (32 atoms): 644 s on 16 vCPUs (AMD EPYC).", "HSE06 bands of the undoped cell in VASP (32 atoms): 467 s on 16 vCPUs (Intel Xeon).", "HSE06 bands of the undoped cell with carriers in a uniform background in VASP (32 atoms): 527 s on 16 vCPUs (AMD EPYC)."]}